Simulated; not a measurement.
{"formula": "LiInTeSe", "space_group": "I2_12_12_1", "property": "relaxed structure and formation energy", "method": {"name": "r²SCAN+rVV10", "program": "dft"}, "notes": ["A learned potential took the relaxation's first steps, and DFT finished it. No distortion of lower symmetry was looked for, except any that an order of spins or orbitals brings, so the crystal may be unstable against one.", "The values with spin–orbit coupling rest on a further run, with no atom moved. All the others leave it out.", "The hull is built from a list of measured and predicted phases of these elements, in the same method. Most of those were relaxed by a learned potential and then loosely by DFT, which in a few left the potential's cell as it was.", "The formation energy is relative to bcc Li, fcc In, trigonal Te and trigonal Se.", "Our list of phases has no other structure of this formula, so none was compared.", "The gap in r²SCAN+rVV10 is typically 20 to 30% too narrow, by our tests.", "With spin–orbit coupling a gap in r²SCAN+rVV10 is usually too narrow, so it needn't be nearer the real one than the gap without."], "values": {"formation_energy_eV_per_atom": -0.877, "energy_above_hull_meV_per_atom": 10, "cohesive_energy_eV_per_atom": 3.25, "band_gap_eV": 1.99, "gap_is_direct": true, "least_direct_gap_eV": 1.99, "density_g_per_cm3": 4.69, "volume_Å3_per_atom": 29.08, "magnetic_order": "none", "formation_energy_with_spin_orbit_eV_per_atom": -0.874, "band_gap_with_spin_orbit_eV": 1.77, "least_direct_gap_with_spin_orbit_eV": 1.77, "dimensions_of_bonding": 3, "is_polar": false, "nearest_neighbours_Å": {"Li–Se": 2.55, "In–Se": 2.62, "Li–Te": 2.74}, "neighbours": {"Li": "2 Se at 2.55 Å and 2 Te at 2.74 Å [LiSe₂Te₂ tetrahedron, angles 100 to 122°]", "In": "2 Se at 2.62 Å and 2 Te at 2.77 Å [InSe₂Te₂ tetrahedron]", "Te": "2 Li at 2.74 Å and 2 In at 2.77 Å", "Se": "2 Li at 2.55 Å and 2 In at 2.62 Å"}, "shortest_distances_of_other_pairs_Å": {"Li–Li": 3.94}, "lowest_mixture_of_other_formulas": [{"formula": "LiInSe2", "space_group": "I-42d", "share_of_atoms": 0.5, "formation_energy_eV_per_atom": -1.027, "structure_is_from": "the Materials Project"}, {"formula": "LiInTe2", "space_group": "I-42d", "share_of_atoms": 0.5, "formation_energy_eV_per_atom": -0.746, "structure_is_from": "the Materials Project"}], "energy_above_that_mixture_meV_per_atom": 10}, "structure": {"cell": {"a": 6.11, "b": 6.318, "c": 12.053}, "sites": [["Li", "4c", 0, 0.25, 0.1033], ["In", "4c", 0, 0.25, 0.622], ["Te", "4a", 0.7751, 0, 0.25], ["Se", "4b", 0.25, 0.9927, 0]], "relaxed_in": "r²SCAN+rVV10", "before_relaxation": {"source": "a calculated one, made by putting other elements into a structure from the Materials Project or the Crystallography Open Database and relaxing it with the learned potential PET-OMat", "space_group": "I2_12_12_1", "cell": {"a": 6.26, "b": 6.349, "c": 12.252}, "sites": [["Li", "4c", 0, 0.25, 0.1056], ["In", "4c", 0, 0.25, 0.6207], ["Te", "4a", 0.7712, 0, 0.25], ["Se", "4b", 0.25, 0.9953, 0]]}}, "notes_on_the_results": {"notes": ["Through its 2 Te and 2 Se, Li shares corners with 4 Li (Li–Se/Te–Li 101 to 120°) and 8 In. Through its 2 Te and 2 Se, In shares corners with 8 Li and 4 In (In–Se/Te–In 105 to 108°).", "No moments survive from a start with parallel spins.", "The band gap is direct, at Γ."], "on_the_method": {"known_error": "On compounds with a large volume per atom in our tests, it missed measured formation enthalpies by 0.06 eV per atom and volumes by 1.7% on average. Its competing phases and elements may have used any of our builds. Put on one zero, their energies agreed within 0.13 meV per atom in nine of ten, but about one magnetic run in fifty ended in another state."}}, "run_times": {"relaxation_and_ground_state": ["r²SCAN+rVV10 single point, 3 runs (8 atoms): from 13 s (32 k-points) to 20 s (180 k-points) on 4 vCPUs (Intel Xeon), summing to 52 s.", "r²SCAN+rVV10 relaxation (8 atoms, 36 k-points, 6 steps): 16 s on 4 vCPUs (Intel Xeon).", "r²SCAN+rVV10 single point with band energies, 2 runs (8 atoms, 48 k-points): 14 s (bands at 4 k-points) and 32 s (bands at 76 k-points) on 4 vCPUs (Intel Xeon).", "r²SCAN+rVV10+SOC single point with band energies, 2 runs (8 atoms, 32 k-points): 10 s (bands at 8 k-points) and 17 s (with a search for the band edges over many further k-points) on 16 vCPUs (Intel Xeon).", "Together these used 15 vCPU-minutes."]}}